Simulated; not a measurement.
{"defect": "Cl in place of O", "place": "10.4 Å from the electrode's outer plane at interface 1, in the monoclinic ZrO₂", "stack": "monoclinic ZrO₂(010) between TiN(001) electrodes with 5.5 more O per nm²", "series": ["Cl in place of O, in a stack of monoclinic ZrO₂(010) between TiN(001) electrodes with 5.5 more O per nm², by its depth", "Impurities in place of O in the middle of the oxide, in a stack of monoclinic ZrO₂(010) between TiN(001) electrodes with 5.5 more O per nm², by the element", "Cl in place of O in the middle of the oxide, for monoclinic ZrO₂ between electrodes, by the electrode"], "model": "The clean cell has 300 atoms and an area of 108 Å², with sides of 10.7 and 10.8 Å. It repeats the electrode and the oxide with no vacuum, so it's a shorted capacitor with two interfaces, whose outer planes of metal are 22.0 Å apart. The electrode is 5 atomic planes of rock-salt TiN(001). It's strained by +3.3% and −2.3% in the plane, to fit the oxide, which has r²SCAN's lattice. The oxide has 6 O atoms beyond its formula for each interface. From interface 1 to 2, its planes of 8 cations have 14, 16, 16, 16, 16, 16, 16 and 14 O atoms before, between and after them. The learned potential PET-MAD annealed its faces from 2200 K, with springs that kept the electrode whole and the layers from mixing. r²SCAN took the lowest of 3 such stacks, tried 14 local disturbances on it (none of the last round lowered it by over 0.06 eV), and relaxed its atoms and period. It is one model, and a real interface has many structures.", "method": "Plane-wave PAW DFT, with waves that fade out about a cutoff of 510 eV and end at 561, a shifted 2×2×1 k-mesh and 0.2 eV of Gaussian smearing, extrapolated to none. The meta-GGA r²SCAN and the screened hybrid HSE06 each relaxed all the atoms, and the meta-GGA LAK is a single point on r²SCAN's structures. Each functional's last run had a search for lower electronic states, and a free spin unless a note says otherwise. A hybrid gives the oxide the widest gap of these, and is the least suited to the metal. The learned potential PET-MAD relaxed 14 starts at this site. r²SCAN relaxed 3 of the resulting forms, and then the lowest with its ions moved as for a higher and a lower charge. HSE06 began from r²SCAN's lowest, from any near rival of another charge, and with those moves if a level lay near the Fermi level. Before r²SCAN's lowest form was chosen, another learned potential relaxed 64 distortions of the best so far, which gave no new form to try. The lattice is the clean stack's. Every formation energy includes r²SCAN's step to a 4×4×1 mesh, which is +0.07 eV. The oxide's band edges are its bulk's in the same functional, lined up by the potential at its inner atoms. The cell is neutral, so any charge on the defect comes from the electrodes, whose Fermi level sets it. Every value is for this cell's 9.2 × 10¹³ defects per cm², with no correction to a lone defect. Inside the oxide that density favours smaller charges, lowers a positive defect's levels and raises a negative one's. No value has vibrations or temperature.", "known_errors": "Against 10 measured barriers for electrons, in stacks with stoichiometric interfaces, HSE06 was 1.34 eV off on average (42% of their size), mostly too low. That failed our check, as it did no better between like cases than predicting no change. Against 8 measured barriers for electrons, in stacks with oxidised interfaces, HSE06 was 0.80 eV off on average (25% of their size), mostly too low. That failed our check, as it did no better between like cases than predicting no change. A defect's shift of the barrier had the measured sign in 9 of 9 cases in HSE06, as a median over sites, though 7 of those medians were under 0.1 eV. No formation energy or size of a shift was checked. Where this model's barriers differ from a real gate's, a defect inside the oxide can take another charge there, and its energy differs by about its charge times that. In r²SCAN, doubling the cell's area (at one k-point) lowered the formation energies of charged defects inside the oxide by 0.07 to 0.21 eV in HfO₂ (four cases, averaging 3.5% of their mean size) and by 0.4 to 0.5 eV in SiO₂ (three, 23%). It moved two in amorphous Al₂O₃ by −0.1 and +0.7 eV, the second of which had rebuilt the small cell's glass, and two at an interface by up to 0.06 eV. A harder search, from other random starts, agreed within 0.02 eV in 22 of 23 sampled cases, and lowered one O vacancy in a glass by 1.4 eV (23%). Both used only PET-MAD. Further starts from another learned potential lowered 5 of 50 cases by over 0.1 eV, by a median of 0.4 eV (19%) and up to 4.8, and the method says whether this case had those. No search annealed, so a lower form can still be missed, above all in a glass.", "conventions": "A formation energy exchanges atoms with Cl₂ molecules and O₂ molecules. Edges and peaks count from the Fermi level, and the near atoms' places from the defect, with z rising through the oxide from interface 1 to 2. The barrier runs from the Fermi level to the oxide's conduction edge, and HSE06's is for its own relaxed stack. The bands' shift fades towards a far electrode because the two are shorted. A peak is one in the density of Kohn–Sham states on the oxide's atoms near the defect, between −5 and +2.8 eV, and isn't a charge transition level. An orbital of both spins that lay wholly on those atoms would count as two states. The defect's charge state counts from the clean site, and is inferred from the count of electrons, the spin and the electrode's gain of Bader electrons, where those agree. Other charge states are given if they were found within 0.7 eV in r²SCAN, or 0.35 in HSE06. The electrode's gain is a tenth to four fifths of the charge, since the oxide's polarisation offsets part of it, and its outer layer can take part.", "the_site_in_the_clean_stack_in_r²SCAN": [{"atom": "O199", "bonds_angstrom": ["Zr 2.04", "Zr 2.07", "Zr 2.16"], "bader_charge": -1.32}], "formation_energy_eV": {"HSE06": 4.45, "LAK": 4.67, "r²SCAN": 4.38}, "inferred_charge_state": {"HSE06": "+1", "LAK": "+1", "r²SCAN": "+1"}, "electron_barrier_of_the_clean_interface_eV": {"HSE06": 1.65, "LAK": 1.42, "r²SCAN": 1.39}, "agreement_of_the_functionals": {"formation_energy": "the same sign in all, with a spread of 0.29 eV, or 6% of its mean size"}, "relaxed_structure": {"HSE06": {"bonds_angstrom": {"Cl301": {"Zr207": 2.42, "Zr183": 2.42, "Zr203": 2.57}}, "largest_move_of_a_host_atom_angstrom": {"within 5 Å": 0.38, "beyond": 0.15}, "near_atoms_angstrom": {"Cl301": [0.0, 0.0, 0.0], "Zr207": [0.45, -2.14, 1.03], "Zr183": [-0.65, 1.17, -2.02], "Zr203": [2.31, 1.01, 0.49], "O189": [0.99, 2.31, -0.74], "O223": [-0.42, -0.93, 2.48], "O187": [-2.4, 0.02, -1.26], "O211": [2.16, -0.82, 1.53], "O219": [0.85, 1.86, 2.03], "O195": [-0.85, -2.75, -0.55], "O193": [-1.72, 2.43, -0.69], "O175": [-0.58, -0.64, -2.94], "O215": [-1.82, 1.85, 1.87], "O188": [3.08, -0.06, -1.04], "Zr204": [-3.14, 0.98, 0.38], "O192": [1.81, -2.71, -0.66], "Zr205": [-0.4, 3.24, 0.85]}}, "r²SCAN": {"bonds_angstrom": {"Cl301": {"Zr207": 2.42, "Zr183": 2.43, "Zr203": 2.6}}, "largest_move_of_a_host_atom_angstrom": {"within 5 Å": 0.37, "beyond": 0.14}}}, "electrons": {"HSE06": {"oxide_edges_nearest_the_defect_in_the_clean_stack_eV": {"valence": -3.52, "conduction": 1.69}, "those_edges_as_the_layer_of_defects_shifts_them_eV": {"valence": -3.79, "conduction": 1.42}, "peaks_that_it_adds_in_that_gap": "none found", "bader_electrons_gained_by_the_electrode": 0.4, "bader_charges": {"Cl301": -0.69, "Zr207": 2.65, "Zr183": 2.67, "Zr203": 2.69}, "their_changes_from_the_clean_stack": {"Zr207": -0.08, "Zr183": -0.06, "Zr203": -0.04}, "spin_on_the_near_atoms_muB": 0.0, "shift_of_the_oxide's_bands_eV_by_distance_from_that_interface": {"4 Å": -0.13, "7 Å": -0.25, "11 Å": -0.27, "15 Å": -0.17, "18 Å": -0.07}}, "LAK": {"oxide_edges_nearest_the_defect_in_the_clean_stack_eV": {"valence": -2.8, "conduction": 1.48}, "those_edges_as_the_layer_of_defects_shifts_them_eV": {"valence": -3.07, "conduction": 1.21}, "peaks_that_it_adds_in_that_gap": "none found", "bader_electrons_gained_by_the_electrode": 0.39, "bader_charges": {"Cl301": -0.71, "Zr207": 2.65, "Zr183": 2.67, "Zr203": 2.69}, "their_changes_from_the_clean_stack": {"Zr207": -0.07, "Zr183": -0.05, "Zr203": -0.04}, "spin_on_the_near_atoms_muB": 0.0, "shift_of_the_oxide's_bands_eV_by_distance_from_that_interface": {"4 Å": -0.12, "7 Å": -0.25, "11 Å": -0.26, "15 Å": -0.17, "18 Å": -0.07}}, "r²SCAN": {"oxide_edges_nearest_the_defect_in_the_clean_stack_eV": {"valence": -2.7, "conduction": 1.45}, "those_edges_as_the_layer_of_defects_shifts_them_eV": {"valence": -2.97, "conduction": 1.18}, "peaks_that_it_adds_in_that_gap": "none found", "bader_electrons_gained_by_the_electrode": 0.38, "bader_charges": {"Cl301": -0.69, "Zr207": 2.61, "Zr183": 2.63, "Zr203": 2.65}, "their_changes_from_the_clean_stack": {"Zr207": -0.08, "Zr183": -0.06, "Zr203": -0.04}, "spin_on_the_near_atoms_muB": 0.0, "shift_of_the_oxide's_bands_eV_by_distance_from_that_interface": {"4 Å": -0.12, "7 Å": -0.25, "11 Å": -0.26, "15 Å": -0.17, "18 Å": -0.07}}}, "run_times": ["search of the defect's forms with the learned potential PET-MAD (300 atoms): 132 s on 16 vCPUs (Intel Xeon).", "relaxation with r²SCAN (300 atoms): 106 s on 16 vCPUs (AMD EPYC).", "single point with r²SCAN, 4 runs (300 atoms): 220 to 1,830 s each on 32 vCPUs (AMD EPYC, AMD EPYC 9755).", "relaxation with r²SCAN, 5 runs (300 atoms): 654 to 1,428 s each on 32 vCPUs (AMD EPYC 9755, Intel Xeon).", "relaxations with a learned potential, and not DFT (300 atoms): 12 s on one shared H100.", "single point with HSE06 (300 atoms): 459 s on one H200.", "relaxation with HSE06 (300 atoms): 44 s on one H200.", "single point with HSE06, 2 runs (300 atoms): 235 to 298 s each on one H100.", "relaxation with HSE06 (300 atoms): 50 s on one H100.", "single point with LAK, 2 runs (300 atoms): 577 to 2,064 s each on 32 vCPUs (AMD EPYC, AMD EPYC 9755)."]}